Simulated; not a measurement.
{"formula": "GeTe", "space_group": "P3m1", "property": "electric field gradients and quadrupole couplings", "method": {"name": "r²SCAN+rVV10", "program": "dft", "known_error": "In our tests on 74 crystals, 83 quadrupole couplings of various elements lay typically 10% from the measured ones, and within 25% four times in five, though small ones can be far off."}, "notes": ["The gradients are for atoms at rest. Vzz is the tensor's principal value of largest size. A coupling is the size of eQVzz/h, for the isotope's tabulated quadrupole moment Q (Stone, IAEA, INDC(NDS)-0833, 2021).", "Spin–orbit coupling is left out, which can move the gradients at and beside Te. In our tests it moved some heavy elements' by next to nothing, and Bi's in Bi₂Se₃ by over half."], "caution": "Some of these results are doubtful; see the notes after them.", "values": {"sites": {"Ge": {"Vzz_1e21_V_per_m2": -4.52, "asymmetry": 0.0, "Vzz_axis": "along c", "isotope": "73Ge", "quadrupole_coupling_size_MHz": 21.4, "highest_NQR_line_MHz": 3.57}, "Te": {"Vzz_1e21_V_per_m2": -8.02, "asymmetry": 0.0}}}, "structure": {"cell": {"a": 3.942, "c": 4.589}, "sites": [["Ge", "1a", 0, 0, 0], ["Te", "1b", "1/3", "2/3", 0.3356]], "relaxed_in": "r²SCAN+rVV10", "starting_structure": "a calculated one from the Alexandria database"}, "ground_state": {"method": "r²SCAN+rVV10", "program": "dft", "energy_above_hull_meV_per_atom": 95, "magnetic_order": "none"}, "notes_on_the_results": {"notes": ["By Löwdin's projections, Ge's p orbital along the axis of Vzz holds 0.85 electrons, and the two across it 0.69 each on average. These counts move charge from anions to cations, so they compare only between sites with like neighbours, and to about 0.03 electron. In our tests an imbalance of under 0.2 electron followed the gradient poorly.", "At Te, a coarser mesh of k-points may change the gradient by up to a quarter, or by 0.04 × 10²¹ V/m² where it is small.", "The remaining notes are on the crystal's structure and ground state.", "The crystal lies 95 meV per atom above another structure of this formula, one from Alexandria in space group R-3m.", "Another structure of this formula, one from the Materials Project in space group R3m, lies 70 meV per atom below the crystal."]}, "run_times": {"this_property": ["r²SCAN+rVV10 single point with electric field gradients (2 atoms, 18,000 k-points): 15 s on 16 vCPUs (Intel Xeon).", "r²SCAN+rVV10 single point with electric field gradients (2 atoms, 6,174 k-points): 26 s on 4 vCPUs (Intel Xeon).", "r²SCAN+rVV10 single point (2 atoms, 3,888 k-points): 19 s on 4 vCPUs (Intel Xeon).", "Together these used 7.0 vCPU-minutes."]}}